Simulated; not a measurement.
{"property": "capture of carriers at a defect's level", "host": "α-quartz SiO₂", "formula": "SiO2", "space_group": "P3_221", "defect": "Ga on a site of Si next to P on a site of Si", "symbol": "Ga_Si–P_Si", "level": "(0/-1)", "series": ["Capture at the levels of Ga_Si–P_Si in α-quartz SiO₂", "Capture at the (0/-1) level of Ga_Si in α-quartz SiO₂, alone and with a neighbouring defect", "Capture at the (0/-1) level of P_Si in α-quartz SiO₂, alone and with a neighbouring defect"], "method": "Every value is calculated by DFT, and not measured, in our plane-wave PAW DFT code. Each is under its method's name: the screened hybrid HSE06; DD-r²SCAN, which is r²SCAN with a share of 1/ε∞ = 0.417 of unscreened exact exchange; the middle-range hybrid HISS; or plain r²SCAN, whose gap is too narrow. The cell has 144 sites, on r²SCAN's lattice, with one mean-value k-point and smooth cutoffs centred on 510 eV (HSE06 and HISS) and 540 eV (DD-r²SCAN and r²SCAN). Each charge's start came from a search of many sites, shapes and spins in r²SCAN and HSE06, on an earlier build. HSE06 relaxed those starts. To find two states that a downhill path joins, one charge's structure is then given the other charge and relaxed. Each method relaxed both states at those spins, and followed each along the line through the minima, with closed shells kept unpolarised. Lower electronic states were searched for at both minima's structures, and not at the other points. The points take a looser SCF tolerance than the default, which moved a test's energy by under 0.2 meV. Where the carrier leaves its orbital on the defect, the difference of the two curves is extended as a straight line. Levels have Kumagai and Oba's correction (Phys. Rev. B 89, 195205), and count from that method's own band edges. The ions beyond the cell are added, as a second vibration that a point charge displaces, to the relaxation energies, Huang–Rhys factors, light, barriers and cross-sections. Cross-sections follow Alkauskas, Yan and Van de Walle (Phys. Rev. B 90, 075202), on each method's anharmonic curves. All take HSE06's electron–phonon coupling with the bands within 26 meV of the edge, uncorrected for the cell's charge, and a point charge's Sommerfeld factor at HSE06's harmonic mean mass. That analysis is by our own code. There is no spin–orbit coupling, dispersion term, vibrational entropy or narrowing of the gap by vibrations.", "lab_check": {"result": "This kind missed most of the marks that were set before it was compared with measurements. Only its levels passed. The figures are HSE06's, mostly for Si, Ge and GaN, and no gate oxide or silicon nitride was checked.", "levels": "Passed in HSE06 and DD-r²SCAN, and missed in the other two. 55 of 57 were found, and missed by 0.13 eV on average (10% of the gap), and by up to 0.67. DD-r²SCAN's missed by 0.13, HISS's by 0.18 and r²SCAN's by 0.28. Differences within a host missed by 0.14 eV, which is 90% of their mean size, though those over 0.2 eV had the right sign in 93% of pairs. The only three in oxides (Ga₂O₃ and ZnO) were all about 0.4 eV too shallow (34 to 71% of their depth). HSE06's gaps of GaN and AlN are 8% too narrow, and the other hybrids' 5 to 16% too wide. Oxides' gaps may be further off.", "relaxation_energies": "Missed. 20 were too large by 0.17 eV on average (53% of the measured mean), as an offset and not a factor, and the other hybrids' were larger still. In GaN about 0.07 eV of that comes from how the measured ones are defined. Changes within a host were good to 28%, and those over 0.1 eV had the right sign in 96% of pairs. Ten phonon energies were 37% too low, largely as they leave out the ions beyond the cell.", "light": "Missed. All 16 energies were too low, by 0.45 eV on average (17%; DD-r²SCAN's missed by 12% and HISS's by 11%) and by up to 1.3 in ZnO, though changes over 0.2 eV within a host all had the right sign. Ten widths in GaN were within 11% on average, but their order was unreliable.", "cross_sections": "Missed badly. 30 of 44 got a value. The 16 that release under three times their relaxation energy were off by a median factor of 10, and by up to 10⁵. The other 14 were off by a median factor of about 6,000, and by up to 10¹⁰ or more, nearly all too low, as were all 7 at attractive centres.", "barriers": "Missed. The cross-sections' own had a value for only 11, which missed by 0.02 eV on average, or as much as their size. Of the 16 classical barriers on the curves, 8 were under 0.1 eV, and the rest were 0.12 to 2.3 eV. So a high barrier or a small cross-section here doesn't show that the real capture is slow."}, "known_error": "A random sample, of 69 levels of 25 defects, was repeated in HSE06 in a cell about twice as large, at one k-point. In gaps over 2 eV the levels moved by 0.3% of the gap on average, the relaxation energies by 1.5% of their mean and the barriers by 5% of theirs. In narrower gaps those were 1.3%, 7% and 27%, the last mostly in a few cases. Cross-sections typically moved under twofold, but at worst by over 10⁵ (in Ge). By the later, fuller set of those repeats, about one in nine distances between the minima, and one in seven Huang–Rhys factors, moved by 10% or more. Searching 26 crossings in all coordinates changed their barriers by about 20% of their mean, and lowered 5 by over 0.1 eV. In a small cell, VASP's HSE06 repeated 172 sums of the two relaxation energies to 0.3% of their mean in the wider gaps, and to 0.5% in the narrower. In one more it ended in another electronic state, and was 55% higher. A barrier that rests on an extended curve is rough. Searching 61 defects again, with three times the random moves, found a lower state at 7 of their 183 stable charges (4%).", "definitions": "Q is the mass-weighted distance along the straight line from the higher charge's minimum (x = 0) to the lower's (x = 1). A charge's relaxation energy is its energy at the other's structure above its own minimum. Its phonon energy is from the cell's curvature along Q about that minimum, and its Huang–Rhys factor counts the phonons in its relaxation. A barrier on the curves is the least classical energy at which the two states meet, with the carrier at its band's edge. Tunnelling or a crossing off the line can make a real activation energy far lower, and a repulsive centre's field adds to it. Marcus's is (released − λ)²/4λ, for the mean relaxation energy λ, where the two are within twofold. A capture is inverted if it releases more than the final charge's relaxation energy. Light's energies are vertical ones, between the level and that band's edge. They're given where they lie in the gap and both charges keep the carrier on the defect, and don't show that it glows. A width is at half height, for a Gaussian. It takes one vibration along the line for all those in the cell, and so is narrower than they would give wherever soft and stiff ones both take part. A cross-section is for direct capture by many phonons alone, into one final structure, and is the coefficient over √(3kT/m), with the density-of-states mass. It leaves out capture through excited or hydrogen-like states, other vibrations, Auger capture and light, so a real one can be far larger. The carrier is taken to be in its band, though many oxides trap holes by themselves. A host's atom between the sites, with an empty site beside it, has sometimes just swung aside by about 1 Å, with its bonds whole. A small v is a vacancy.", "notes_with_values_in_HSE06_unless_they_name_another_method": ["Some of these results are doubtful; see the notes after them."], "band_gap_eV": {"HSE06": 7.82, "DD-r²SCAN": 10.58, "HISS": 8.97, "r²SCAN": 6.61}, "level_above_valence_band_eV": {"HSE06": 7.55, "DD-r²SCAN": 9.4, "HISS": 8.45, "r²SCAN": 6.52}, "distance_between_the_minima_u½Å": {"HSE06": 4.63, "DD-r²SCAN": 4.73, "HISS": 4.7, "r²SCAN": 4.59}, "longest_move_of_an_atom_Å": {"HSE06": 0.56, "DD-r²SCAN": 0.57, "HISS": 0.56, "r²SCAN": 0.55}, "part_of_each_relaxation_energy_from_ions_beyond_the_cell_eV": 0.33, "states": [{"charge": 0, "net_spin_μB": 0, "structure_in_HSE06": "One Ga lies on a 4-fold site of Si, with 4 O at 1.78 to 1.90 Å. One P lies on a 4-fold site of Si, with 4 O at 1.49 to 1.54 Å. Those two atoms are 3.18 Å apart.", "relaxation_energy_eV": {"HSE06": 3.75, "DD-r²SCAN": 4.06, "HISS": 4.02, "r²SCAN": 3.6}, "phonon_energy_meV": {"HSE06": 41, "DD-r²SCAN": 42, "HISS": 41, "r²SCAN": 41}, "Huang_Rhys_factor": {"HSE06": 86.0, "DD-r²SCAN": 92.0, "HISS": 92.0, "r²SCAN": 83.0}}, {"charge": -1, "net_spin_μB": 1, "structure_in_HSE06": "One Ga lies on a 4-fold site of Si, with 4 O at 1.79 to 1.83 Å. One P lies on a 4-fold site of Si, with 4 O at 1.54 to 1.70 Å. Those two atoms are 3.14 Å apart.", "relaxation_is_a_rough_one_from_an_extended_curve_in": "HSE06, DD-r²SCAN, HISS and r²SCAN", "relaxation_energy_eV": {"HSE06": 3.88, "DD-r²SCAN": 4.52, "HISS": 4.46, "r²SCAN": 3.5}, "phonon_energy_meV": {"HSE06": 42, "DD-r²SCAN": 44, "HISS": 44, "r²SCAN": 41}, "Huang_Rhys_factor": {"HSE06": 87.0, "DD-r²SCAN": 99.0, "HISS": 97.0, "r²SCAN": 79.0}}], "electron_capture": {"reaction": "Ga_Si–P_Si(0) + e⁻ → Ga_Si–P_Si(-1)", "centre": "neutral", "energy_released_eV": {"HSE06": 0.27, "DD-r²SCAN": 1.18, "HISS": 0.52, "r²SCAN": 0.09}, "barrier_rests_on_an_extended_curve_in": "HSE06, DD-r²SCAN, HISS and r²SCAN", "Marcus's_barrier_eV": {"HSE06": 0.82, "DD-r²SCAN": 0.57, "HISS": 0.82, "r²SCAN": 0.84}, "absorbed_light_that_frees_the_carrier_eV": {"HSE06": 4.03, "DD-r²SCAN": 5.24, "HISS": 4.54, "r²SCAN": 3.7}, "direct_multiphonon_cross_section_at_300_K_cm²": {"HSE06": "under 1e-24", "DD-r²SCAN": 1.5e-23, "HISS": "under 1e-24", "r²SCAN": "under 1e-24"}, "in_HSE06": {"coupling_eV_per_u½Å": 0.13, "coupling_taken_at": "Ga_Si–P_Si(-1)", "Sommerfeld_factor_at_300_K": 1.0}}, "hole_capture": {"reaction": "Ga_Si–P_Si(-1) + h⁺ → Ga_Si–P_Si(0)", "centre": "attractive", "energy_released_eV": {"HSE06": 7.55, "DD-r²SCAN": 9.4, "HISS": 8.45, "r²SCAN": 6.52}, "barrier_on_the_curves_eV": {"DD-r²SCAN": "over 2.5", "HISS": "over 2.5"}, "Marcus's_barrier_eV": {"HSE06": 0.91, "DD-r²SCAN": 1.52, "HISS": 1.05, "r²SCAN": 0.62}, "emitted_light_eV": {"HSE06": 3.79, "DD-r²SCAN": 5.34, "HISS": 4.43, "r²SCAN": 2.91}, "its_width_at_0_K_eV": {"HSE06": 0.85, "DD-r²SCAN": 0.89, "HISS": 0.88, "r²SCAN": 0.82}, "doubts_on_the_cross_section": "The coupling along the line is very weak, as it is where symmetry forbids it, so other vibrations, or a band just past the edge, may carry the capture. An attractive centre often captures much faster through its hydrogen-like states.", "direct_multiphonon_cross_section_at_300_K_cm²": {"HSE06": "under 1e-24", "DD-r²SCAN": "under 1e-24", "HISS": "under 1e-24", "r²SCAN": "under 1e-24"}, "in_HSE06": {"coupling_eV_per_u½Å": 0.004, "coupling_taken_at": "Ga_Si–P_Si(-1)", "Sommerfeld_factor_at_300_K": 63.0}}, "agreement_between_methods": {"the_level_lies": {"in the gap's upper half": "HSE06, DD-r²SCAN, HISS and r²SCAN"}, "the_lower_barrier_on_the_curves_is": {"the electron's": "HSE06, DD-r²SCAN, HISS and r²SCAN"}, "the_electron's_capture_is": {"not inverted": "HSE06, DD-r²SCAN, HISS and r²SCAN"}, "the_hole's_capture_is": {"inverted": "HSE06, DD-r²SCAN, HISS and r²SCAN"}, "range_of_λ_among_the_hybrids_as_percent_of_its_mean": 12}, "atoms_in_HSE06": {"orbital_that_takes_the_carrier": "By Löwdin's projections at x = 0.6 and one k-point, which can make like atoms differ, it has 47% on P1 (mostly p), 13% on O4 (mostly p) and 13% on O3 (mostly p), and 2% on the half of the atoms that is furthest from the defect.", "columns": "atom | place at x = 0, in Å from the defect's middle | move to x = 1, in Å | moments at x = 0 and 1, in μB | Bader charges likewise", "nearest_atoms": ["Ga1 | 1.26 0.17 -0.95 | -0.09 0.00 0.07 | 0.00 0.00 | 2.08 2.08", "P1 | -1.26 -0.17 0.95 | -0.10 0.18 0.00 | 0.00 0.49 | 3.94 3.07", "O1 | 0.10 -0.43 0.42 | -0.03 0.13 0.08 | 0.00 0.04 | -1.52 -1.50", "O2 | -1.81 -1.45 1.58 | -0.06 0.06 -0.05 | 0.00 0.03 | -1.64 -1.64", "O3 | -2.24 0.30 -0.15 | 0.08 -0.38 -0.40 | 0.00 0.17 | -1.64 -1.59", "O4 | -1.26 0.93 2.04 | 0.22 -0.21 0.42 | 0.00 0.17 | -1.63 -1.59", "O5 | 2.86 0.42 -0.22 | -0.02 -0.02 -0.04 | 0.00 0.00 | -1.53 -1.54", "O6 | 0.54 1.70 -1.48 | 0.06 0.02 -0.07 | 0.00 0.00 | -1.53 -1.54", "O7 | 1.20 -1.11 -2.20 | -0.02 0.01 0.04 | 0.00 0.00 | -1.53 -1.54", "Si1 | -0.24 2.07 2.69 | 0.08 -0.04 0.12 | 0.00 0.02 | 3.35 3.34", "O8 | -3.58 -1.08 -1.99 | -0.24 -0.10 -0.16 | 0.00 0.01 | -1.67 -1.67"]}, "curves_in_HSE06": {"columns": "x | Q in u½Å | the cell's energy in eV above its own minimum, of Ga_Si–P_Si(0) | of Ga_Si–P_Si(-1). Brackets mark a point that the curve leaves out, as one charge's electrons are changing their state there or before it, and a dash one that wasn't obtained.", "points": ["-0.69 | -3.19 | 2.637 | (3.348)", "-0.53 | -2.44 | 1.431 | (2.176)", "-0.36 | -1.67 | 0.625 | (1.395)", "-0.19 | -0.88 | 0.162 | (0.946)", "0.00 | 0.00 | 0.000 | (0.788)", "0.20 | 0.93 | 0.159 | (0.917)", "0.40 | 1.85 | 0.610 | (1.076)", "0.60 | 2.78 | 1.321 | 0.672", "0.80 | 3.70 | 2.269 | 0.184", "1.00 | 4.63 | 3.422 | 0.000", "1.18 | 5.45 | 4.583 | 0.145", "1.36 | 6.30 | 5.905 | 0.589", "1.56 | 7.24 | 7.448 | 1.377", "1.79 | 8.29 | 9.224 | 2.565"]}, "host_crystal": {"primitive_cell_Å": ["4.9192 0.0000 0.0000", "-2.4596 4.2602 0.0000", "0.0000 0.0000 5.4160"], "supercell_matrix": [[-2, 1, 0], [-2, -3, 0], [2, 1, 2]], "nearest_image_Å": 13, "means_over_directions_in_r²SCAN": {"optical_permittivity": 2.4, "static_permittivity": 4.5, "mean_longitudinal_optical_phonon_meV": 124}, "masses_of_one_band_and_valley_in_HSE06": {"electron": {"density_of_states": 0.49, "harmonic_mean": 0.49}, "hole": {"density_of_states": 4.2, "harmonic_mean": 3.0}}}, "notes_on_the_results": {"notes_with_values_in_HSE06_unless_they_name_another_method": ["Ga_Si–P_Si(-1) is never the lowest charge (a negative U), by at least 0.76 eV: 0 and -2 are equal at 6.79 eV from the valence band's edge.", "In DD-r²SCAN the carrier changes its orbital on the defect between the minima. The curves keep to one orbital, so barriers beyond that change are less sure.", "In HISS the bound on the hole's barrier holds only on this straight line. Two parabolas with the mean relaxation energy would cross at under half that height, so a bent path may be far lower.", "A level that involves a strongly relaxed state can depend on the cell. "]}, "run_times": ["HSE06 relaxation and search for lower electronic states in our DFT code, 3 runs (144 atoms): 17 to 26 s each on one H100.", "HSE06 in our DFT code: both charges' relaxations, the points of both curves, and the searches for lower electronic states (144 atoms): 127 s on one H100.", "HSE06 relaxation of the perfect supercell, and band edges in the primitive cell, in our DFT code (144 atoms): 15 s on one H200.", "HSE06 electron–phonon couplings with the band edges in our DFT code (144 atoms): 86 s on one H100.", "DD-r²SCAN in our DFT code: both charges' relaxations, the points of both curves, and the searches for lower electronic states (144 atoms): 189 s on one H100.", "DD-r²SCAN relaxation of the perfect supercell, and band edges in the primitive cell, in our DFT code (144 atoms): 14 s on one H200.", "HISS in our DFT code: both charges' relaxations, the points of both curves, and the searches for lower electronic states (144 atoms): 218 s on one H100.", "HISS relaxation of the perfect supercell, and band edges in the primitive cell, in our DFT code (144 atoms): 24 s on one H200.", "r²SCAN in our DFT code: both charges' relaxations, the points of both curves, and the searches for lower electronic states (144 atoms): 604 s on 32 vCPUs (AMD EPYC 9755).", "r²SCAN relaxation of the perfect supercell, and band edges in the primitive cell, in our DFT code (144 atoms): 10 s on 32 vCPUs (AMD EPYC)."]}